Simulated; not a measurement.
{"formula": "BaIr2In2", "space_group": "I4/mmm", "property": "optical response and colour of a metal", "method": {"name": "r²SCAN", "program": "dft", "known_error": "In our tests on 21 metals, its reflectance near 633 nm missed the measured one by 4 percentage points in the median, but by 19 to 28 in copper, TiN and AuAl₂, and in an earlier test by 38 in VN."}, "notes": ["The spectrum is that of independent particles, without local fields or spin–orbit coupling. The free electrons' damping isn't calculated, but taken as 0.1 eV. The transitions between bands are smeared by 0.1 eV, and their lifetimes, which would smooth peaks and dips, are left out.", "A reflectance is a flat surface's at normal incidence, and the colour is that of its mirror reflection in daylight. They and ε are means over polarisations. The film is free-standing and has that mean ε, and the sunlight is AM1.5G. The sphere is far smaller than the wavelength, and a value for a range is a mean over photon energy.", "The lowest plasmon is taken as the first energy at which ε₁ rises through zero with an ε₂ under 2, or under 5 if that zero is sharp. The strongest peak of energy loss can lie far higher. Over 8 eV ε₁ often grazes zero, so the plasmon can be many eV wide, and another zero could have counted. Its energy hasn't been tested against measurement."], "structure": {"cell": {"a": 4.588, "c": 11.151}, "sites": [["Ba", "2a", 0, 0, 0], ["Ir", "4e", 0, 0, 0.3903], ["In", "4d", 0, 0.5, 0.25]], "relaxed_in": "r²SCAN", "starting_structure": "a calculated one from the Alexandria database"}, "values": {"unscreened_plasma_energy_of_free_electrons_eV": 4.16, "least_unscreened_plasma_energy_over_polarisations_eV": 3.65, "polarisation_of_plasmon_and_onset": "along c", "lowest_plasmon_eV": 11.93, "interband_onset_eV": null, "reflectance_percent": {"450 nm": 55, "550 nm": 55, "633 nm": 55, "650 nm": 55}, "permittivity_at_633_nm": {"ε1": 1.9, "ε2": 21}, "interband_ε2": {"0.5 eV": 54, "0.75 eV": 23, "1 eV": 13, "1.25 eV": 17, "1.5 eV": 18, "2 eV": 20, "3 eV": 12, "5 eV": 6.1}, "colour_CIELAB": {"L*": 79, "a*": 0, "b*": 1, "C*": 1}, "sunlight_absorbed_by_an_opaque_piece_percent": 45, "daylight_through_a_10_nm_film_percent": 25, "width_of_hyperbolic_range_eV": 0.0, "absorption_of_a_small_sphere_in_water_um2_per_um3": {"400 to 700 nm": 17, "700 to 1350 nm": 5.0}, "mean_interband_ε2_from_800_to_2500_nm": 22}, "ground_state": {"method": "r²SCAN", "program": "dft", "energy_above_hull_meV_per_atom": 10, "magnetic_order": "none"}, "notes_on_the_results": {"notes": ["The free electrons' plasma energy is 4.16 eV (3.6 across c and 5.0 along c). The plasmon is given for light polarised along c, where the crystal conducts best. That polarisation's ε₁ first rises through zero at 5.22 eV, but with an ε₂ of 4.0 that is too damped to count as a plasmon. With such a loss a zero counts only if its width is under a fifth of its energy, and this one's width is 2.06 eV. The lowest zero that is sharp, or has little loss, is the plasmon at 11.93 eV.", "Up to 8 eV, the mean ε₂ of the transitions between bands has a local peak of 21 at 1.9 eV. For light polarised along c, the ε₂ of the transitions between bands is already over 1 at 0.3 eV, the lowest energy that is looked at, so no onset is given. A clear window, in which it stays under 1 just above the plasmon, is looked for only where the plasmon lies under 5 eV.", "At 633 nm, by axis, ε is 7.7 + 22i across c and −9.6 + 20i along c. Depending on the polarisation, it reflects 51% across c and 64% along c, a contrast of 14 points by the unrounded values.", "The absorption of a small sphere of it in water has no strong, clear peak between 0.5 and 5 eV, but rises to 74 μm² per μm³ by 5 eV. The sphere's plasmon needs ε₁ near −3.5 and a small ε₂.", "From 0.95 eV to 2.70 eV, ε₁ is negative for one polarisation and positive for another, and that is the widest of several such stretches. But to count as hyperbolic it has to be larger in size than ε₂ in both, and no such range is 0.05 eV wide. Within that stretch it comes nearest at 1.40 eV, where ε is 13 + 15i across c and −15 + 26i along c."]}, "run_times": {"this_property": ["r²SCAN single point with independent-particle optics (5 atoms, 512 k-points, 85 bands, k·p interpolation between the k-points): 45 s on 4 vCPUs (AMD EPYC)."]}}